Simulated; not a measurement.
{"formula": "ReSbO2F8", "space_group": "P2_1/c", "property": "relaxed structure and formation energy", "method": {"name": "r²SCAN+rVV10", "program": "our DFT code", "known_error": "On crystals of molecules or chains in our tests, it missed measured formation enthalpies by 0.07 eV per atom and volumes by 3% on average; but in 131 F-rich crystals, r²SCAN+rVV10, mostly without a U, made every volume smaller than the measured one, by 6% on average. Its competing phases and elements may have used any of our builds. Put on one zero, their energies agreed within 0.13 meV per atom in nine of ten, but about one magnetic run in fifty ended in another state."}, "notes": ["A learned potential took the relaxation's first steps, and DFT finished it. No distortion of lower symmetry was looked for, except any that an order of spins or orbitals brings, so the crystal may be unstable against one.", "The values with spin–orbit coupling rest on a further run, with no atom moved. All the others leave it out. In our tests on six compounds, our DFT code and VASP differed by 0.01 eV per atom on average in the coupling's effect on the formation energy.", "The hull is built from a list of measured and predicted phases of these elements, in the same method. Most of those were relaxed by a learned potential and then loosely by DFT, which in a few left the potential's cell as it was.", "In our tests the cohesive energies of 22 transition metals missed by 0.4 eV per atom on average, and a compound carries its elements' errors in proportion.", "A label such as Sb1 counts that element's sites, in the structure's order.", "The formation energy is relative to hcp Re, rhombohedral Sb, O₂ molecules and F₂ molecules.", "Our list of phases has no other structure of this formula, so none was compared.", "The gap of a halide in r²SCAN+rVV10 is typically 25 to 35% too narrow, by our tests.", "With spin–orbit coupling a gap in r²SCAN+rVV10 is usually too narrow, so it needn't be nearer the real one than the gap without."], "caution": "Some of these results are doubtful; see the notes after them.", "structure": {"cell": {"a": 5.381, "b": 9.828, "c": 12.242, "beta": 98.64}, "sites": [["Re", "4e", 0.3441, 0.2387, 0.2227], ["Sb", "2a", 0, 0, 0], ["Sb", "2c", 0, 0, 0.5], ["O", "4e", 0.4121, 0.1731, 0.8395], ["O", "4e", 0.4979, 0.0926, 0.2503], ["F", "4e", 0.0237, 0.1852, 0.2352], ["F", "4e", 0.0803, 0.5804, 0.6396], ["F", "4e", 0.1101, 0.0949, 0.6413], ["F", "4e", 0.1912, 0.6516, 0.0509], ["F", "4e", 0.2013, 0.1603, 0.0552], ["F", "4e", 0.2711, 0.0729, 0.4407], ["F", "4e", 0.2829, 0.5786, 0.4551], ["F", "4e", 0.4472, 0.6784, 0.861]], "relaxed_in": "r²SCAN+rVV10", "before_relaxation": {"source": "a measured one from the Crystallography Open Database", "space_group": "P2_1/c", "cell": {"a": 5.479, "b": 10.039, "c": 12.426, "beta": 99.01}, "sites": [["Re", "4e", 0.3383, 0.2388, 0.2173], ["Sb", "2a", 0, 0, 0], ["Sb", "2c", 0, 0, 0.5], ["O", "4e", 0.4118, 0.1711, 0.83], ["O", "4e", 0.4822, 0.0962, 0.2487], ["F", "4e", 0.0245, 0.1894, 0.2316], ["F", "4e", 0.0759, 0.5794, 0.6363], ["F", "4e", 0.1149, 0.0989, 0.6334], ["F", "4e", 0.1933, 0.6435, 0.0526], ["F", "4e", 0.1935, 0.1548, 0.0555], ["F", "4e", 0.2554, 0.0698, 0.4358], ["F", "4e", 0.2776, 0.5748, 0.4588], ["F", "4e", 0.456, 0.6855, 0.8673]]}}, "values": {"formation_energy_eV_per_atom": -2.321, "energy_above_hull_meV_per_atom": 0, "cohesive_energy_eV_per_atom": 4.29, "band_gap_eV": 4.39, "gap_is_direct": false, "least_direct_gap_eV": 4.42, "density_g_per_cm3": 5.1, "volume_Å3_per_atom": 13.34, "magnetic_order": "none", "formation_energy_with_spin_orbit_eV_per_atom": -2.31, "band_gap_with_spin_orbit_eV": 4.2, "least_direct_gap_with_spin_orbit_eV": 4.24, "dimensions_of_bonding": 1, "is_polar": false, "nearest_neighbours_Å": {"Re–O": 1.66, "Re–F": 1.82, "Sb–F": 1.86}, "neighbours": {"Re": "2 O at 1.66 and 1.67 Å and 4 F (2 at 1.82 to 1.83 and 2 at 2.21 to 2.22 Å) [ReO₂F₄ octahedron, uneven bonds, angles 75 to 104°]", "Sb1 and Sb2": "6 F at 1.86 to 1.98 Å [SbF₆ octahedron]", "O1 and O2": "1 Re at 1.66 to 1.67 Å", "F1 and F8": "1 Re at 1.82 to 1.83 Å", "F2, F4, F6 and F7": "1 Sb at 1.86 to 1.87 Å", "F3 and F5": "1 Sb at 1.97 to 1.98 Å and 1 Re at 2.21 to 2.22 Å (Sb–F–Re 134 to 145°)"}, "shortest_distances_of_other_pairs_Å": {"Re–Sb": 3.85}, "lowest_mixture_of_other_formulas": [{"formula": "SbF5", "space_group": "I4/m", "share_of_atoms": 0.5, "formation_energy_eV_per_atom": -2.438, "structure_is_by_analogy": true}, {"formula": "ReO2F3", "space_group": "P2_1/c", "share_of_atoms": 0.5, "formation_energy_eV_per_atom": -2.163, "structure_is_from": "the Materials Project"}], "energy_above_that_mixture_meV_per_atom": -21}, "measured": ["Measured at an unlisted temperature: a = 5.479 Å, b = 10.039 Å, c = 12.426 Å and β = 99.01° (Inorganic Chemistry, 2000; COD 4321018). The relaxed volume is 5.2% smaller. In the measured cell, the relaxed fractional coordinates put every atom within 0.12 Å of its measured place."], "notes_on_the_results": {"notes": ["Its volume ends 5% smaller than in the measured structure from which it began. The calculation leaves out thermal and zero-point expansion.", "Through its 2 O and 4 F, Re shares corners with 2 Sb. Through its 6 F, each Sb shares corners with 2 Re.", "The strongest bonds, judged by their lengths, form chains, and the shortest contact between those is O–F at 2.80 Å.", "The relaxed crystal is itself among the listed phases, one from the Materials Project, and the Materials Project or the COD lists a sample in its space group.", "No moments survive from a start with parallel spins.", "The band gap is indirect, from a point near k = (0.04, 0.04, −0.4) to the zone-boundary point k = (0.5, 0, −0.5). The least direct gap lies at Γ. Here k is in the reciprocal axes of the conventional cell.", "Its band edges weren't searched for again with spin–orbit coupling, so its gap with that may be too wide."]}, "run_times": {"relaxation_and_ground_state": ["The learned potential PET-MAD, first guess at the structure, which DFT may not use (48 atoms): 19 s on 4 vCPUs (AMD EPYC).", "Our DFT code, r²SCAN+rVV10 single point, 2 runs (48 atoms): 11 s (12 k-points) and 17 s (16 k-points, spin-polarised) on 16 vCPUs (AMD EPYC).", "Our DFT code, r²SCAN+rVV10 relaxation, 2 runs (48 atoms): 25 s (16 k-points, 9 steps) and 28 s (72 k-points, 2 steps) on 16 vCPUs (AMD EPYC).", "Our DFT code, r²SCAN+rVV10 single point with band energies, 2 runs (48 atoms, 16 k-points): 15 s (bands at 21 k-points) and 35 s (bands at 55 k-points) on 16 vCPUs (AMD EPYC).", "Our DFT code, r²SCAN+rVV10+SOC single point with band energies (48 atoms, 12 k-points, bands at 14 k-points): 40 s on 16 vCPUs (AMD EPYC).", "Together these used 47 vCPU-minutes."]}}